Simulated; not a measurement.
{"formula": "Pd2RuO6", "space_group": "P4_2/mnm", "property": "electric field gradients and quadrupole couplings", "method": {"name": "r²SCAN", "program": "dft", "known_error": "In our tests on 74 crystals, none a known magnet or with a U, 83 quadrupole couplings lay typically 10% from the measured ones, but small ones can be far off, and in four salts with nearly degenerate d orbitals Fe's Mössbauer splittings were mostly 1.6 to 3 times too large."}, "notes": ["The gradients are for atoms at rest. Vzz is the tensor's principal value of largest size. A coupling is the size of eQVzz/h, for the isotope's tabulated quadrupole moment Q (Stone, IAEA, INDC(NDS)-0833, 2021). A site's number counts its element's sites in the structure's order.", "The gradients are those of the magnetic state, whose order, uneven filling of the orbitals or slight distortion can give a site a gradient or an asymmetry that the structure's symmetry forbids. Where it makes a site's atoms differ, the largest is given. An NQR line leaves out the hyperfine field of that order, which would split it.", "The remaining notes are on the crystal's structure and ground state.", "Without a U, r²SCAN can turn an insulating oxide or halide with moments into a metal.", "r²SCAN can give a metal moments that are too large, or that the real one lacks, and can choose the wrong order."], "caution": "Some of these results are doubtful; see the notes after them.", "structure": {"cell": {"a": 4.542, "c": 9.316}, "sites": [["Pd", "4e", 0, 0, 0.333], ["Ru", "2a", 0, 0, 0], ["O", "4f", 0.3022, 0.3022, 0], ["O", "8j", 0.3097, 0.3097, 0.3361]], "relaxed_in": "r²SCAN", "starting_structure": "a calculated one from the Alexandria database"}, "values": {"sites": {"Pd": {"Vzz_1e21_V_per_m2": null}, "Ru": {"Vzz_1e21_V_per_m2": 9.93, "asymmetry": 0.88, "isotope": "101Ru", "quadrupole_coupling_size_MHz": 110, "highest_NQR_line_MHz": 29.8}, "O1": {"Vzz_1e21_V_per_m2": -14.8, "asymmetry": 0.12, "Vzz_axis": "at right angles to c", "isotope": "17O", "quadrupole_coupling_size_MHz": 9.13, "highest_NQR_line_MHz": 2.73}, "O2": {"Vzz_1e21_V_per_m2": -14.3, "asymmetry": 0.53, "Vzz_axis": "at right angles to c", "isotope": "17O", "quadrupole_coupling_size_MHz": 8.84, "highest_NQR_line_MHz": 2.53}}}, "ground_state": {"method": "r²SCAN", "program": "dft", "energy_above_hull_meV_per_atom": 7, "magnetic_order": "ferromagnetic", "kind_of_order_is_decided_in_this_method": false}, "notes_on_the_results": {"notes": ["In 10²¹ V/m², Vzz comes out as −6.15 (asymmetry 0.21) at Pd. That isn't given as a value, since it's what is left of large parts that cancel, on which our codes have disagreed.", "By Löwdin's projections, O1's p orbital along the axis of Vzz holds 1.84 electrons, and the two across it 1.51 each on average; O2's p orbital along the axis of Vzz holds 1.83 electrons, and the two across it 1.51 each on average. These counts move charge from anions to cations, so they compare only between sites with like neighbours, and to about 0.03 electron. In our tests such counts followed large changes of a gradient, but not always those of about 10%.", "At Ru, a coarser mesh of k-points may change the gradient by up to a quarter, or by 0.04 × 10²¹ V/m² where it is small.", "Where the asymmetry is near 1, Vzz's sign and axis say little.", "The remaining notes are on the crystal's structure and ground state.", "The magnetic order is undecided, since the lowest states are too close to rank with confidence.", "The ground state leaves out spin–orbit coupling, which is strong on Ru, and can change or remove the moments, and with them the order and any gap."]}, "run_times": {"this_property": ["r²SCAN single point with electric field gradients, 2 runs (18 atoms, spin-polarised): 24 s (486 k-points) and 34 s (968 k-points) on 16 vCPUs (AMD EPYC).", "r²SCAN single point (18 atoms, 486 k-points, spin-polarised): 29 s on 16 vCPUs (AMD EPYC).", "Together these used 23 vCPU-minutes."]}}